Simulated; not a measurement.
{"series": "A molecule breaks one of a surface atom's bonds (the etchant: HF; the surface: Ge(111), with one H on each top Ge atom; the site: 1; the bond: to *Ge (a back bond); the atom's end groups: H; the atom's bonds to the solid: 3)", "what_changes": "the proton's relay", "about": "These values are gathered from the members' own records, and the series may have further members that aren't given here. A pair of members is compared in the methods that have both. The methods disagree on it if two put it in opposite orders, each by more than any stated margin, and it's otherwise too close to tell if one is within that margin. Signs are counted likewise. A percentage is null where the mean size is within the margin. Agreement between methods doesn't show that they're right.", "quantities": [{"quantity": "the barrier from the lowest earlier minimum on the surface to the saddle, in eV", "methods_and_checks": ["Plane-wave PAW DFT on slabs in VASP 6.6.1, with no zero-point terms. A learned potential proposed the structures, r²SCAN+rVV10 converged them, and any other method is a single point on those. Where 17 saddles from the same search were set against experiments, mostly for small molecules on silicon and metals, r²SCAN+rVV10's energy from the gas was off by 0.38 eV on average (70% of their mean size), and too low in 16. Against seven measured activation energies of eliminations from silanes, halodisilanes and germanes in the gas, r²SCAN+rVV10 with zero-point terms was off by 0.18 eV on average (8%), and missed our mark on the changes between like reactions (0.28 eV off, or about 100% of their mean size). On those molecules ωB97M-V (7%) and CCSD(T) (5%) met our marks. The highest step of one atom's removal didn't predict the measured activation energies of eight whole etches of Si and SiO₂, and missed our mark. Three of those, all by halogens or their atoms, had a stage for which no path to a stable product was found, and the other five were off by 0.8 eV on average (about 80%). These checks, and any counts of repeated searches, are from calculations in our DFT code, another code. The quickest 26 of 28 steps that were searched afresh in both codes had the same sort of outcome, though in one a search found only a part of the path. Their r²SCAN+rVV10 barriers and other energies differed by a mean 0.018 eV (under 2%), and by at most 0.05 eV but for two reaction energies (0.13 and 0.28 eV), whose searches probably found different products. The other 2 weren't compared. RPBE has no dispersion term, so can put a state that dispersion binds, as it does a large adsorbed molecule, far too high. The methods' agreement is therefore also counted without it. A value “on a cluster” is a hybrid's on the slab, corrected to the named method on a cluster that is cut from it, and so isn't independent of that hybrid's."], "members": [{"member": "H₂O", "r²SCAN+rVV10": 2.29, "HSE06-D3(BJ)": 2.56, "rev-vdW-DF2": 2.12, "RPBE": 2.49, "ωB97M-V on a cluster": 2.59}, {"member": "none", "r²SCAN+rVV10": 1.92, "HSE06-D3(BJ)": 2.12, "rev-vdW-DF2": 1.85, "RPBE": 2.06, "ωB97M-V on a cluster": 2.16}], "agreement": {"margin": 0.03, "all methods but RPBE and ωB97M-V on a cluster": {"on_each_member's_sign": {"agree": 2, "disagree": 0}, "on_each_pair's_order": {"agree": 1, "disagree": 0}}, "all methods": {"on_each_member's_sign": {"agree": 2, "disagree": 0}, "on_each_pair's_order": {"agree": 1, "disagree": 0}}, "HSE06-D3(BJ) against r²SCAN+rVV10": {"on_each_member's_sign": {"agree": 2, "disagree": 0}, "on_each_pair's_order": {"agree": 1, "disagree": 0}, "mean_difference": 0.235, "mean_absolute_difference_as_percent_of_the_mean_size": 11.2, "mean_absolute_difference_in_changes_between_members_as_percent_of_their_mean_size": 18.9}, "rev-vdW-DF2 against r²SCAN+rVV10": {"on_each_member's_sign": {"agree": 2, "disagree": 0}, "on_each_pair's_order": {"agree": 1, "disagree": 0}, "mean_difference": -0.12, "mean_absolute_difference_as_percent_of_the_mean_size": 5.7, "mean_absolute_difference_in_changes_between_members_as_percent_of_their_mean_size": 27.0}, "RPBE against r²SCAN+rVV10": {"on_each_member's_sign": {"agree": 2, "disagree": 0}, "on_each_pair's_order": {"agree": 1, "disagree": 0}, "mean_difference": 0.17, "mean_absolute_difference_as_percent_of_the_mean_size": 8.1, "mean_absolute_difference_in_changes_between_members_as_percent_of_their_mean_size": 16.2}, "ωB97M-V on a cluster against r²SCAN+rVV10": {"on_each_member's_sign": {"agree": 2, "disagree": 0}, "on_each_pair's_order": {"agree": 1, "disagree": 0}, "mean_difference": 0.27, "mean_absolute_difference_as_percent_of_the_mean_size": 12.8, "mean_absolute_difference_in_changes_between_members_as_percent_of_their_mean_size": 16.2}}}, {"quantity": "the largest rise on the whole way from the reactants to the products, any desorption included, in eV", "methods_and_checks": ["Plane-wave PAW DFT on slabs in VASP 6.6.1, with no zero-point terms. A learned potential proposed the structures, r²SCAN+rVV10 converged them, and any other method is a single point on those. Where 17 saddles from the same search were set against experiments, mostly for small molecules on silicon and metals, r²SCAN+rVV10's energy from the gas was off by 0.38 eV on average (70% of their mean size), and too low in 16. Against seven measured activation energies of eliminations from silanes, halodisilanes and germanes in the gas, r²SCAN+rVV10 with zero-point terms was off by 0.18 eV on average (8%), and missed our mark on the changes between like reactions (0.28 eV off, or about 100% of their mean size). On those molecules ωB97M-V (7%) and CCSD(T) (5%) met our marks. The highest step of one atom's removal didn't predict the measured activation energies of eight whole etches of Si and SiO₂, and missed our mark. Three of those, all by halogens or their atoms, had a stage for which no path to a stable product was found, and the other five were off by 0.8 eV on average (about 80%). These checks, and any counts of repeated searches, are from calculations in our DFT code, another code. The quickest 26 of 28 steps that were searched afresh in both codes had the same sort of outcome, though in one a search found only a part of the path. Their r²SCAN+rVV10 barriers and other energies differed by a mean 0.018 eV (under 2%), and by at most 0.05 eV but for two reaction energies (0.13 and 0.28 eV), whose searches probably found different products. The other 2 weren't compared. RPBE has no dispersion term, so can put a state that dispersion binds, as it does a large adsorbed molecule, far too high. The methods' agreement is therefore also counted without it. A value “on a cluster” is a hybrid's on the slab, corrected to the named method on a cluster that is cut from it, and so isn't independent of that hybrid's."], "members": [{"member": "H₂O", "r²SCAN+rVV10": 2.29, "HSE06-D3(BJ)": 2.56, "rev-vdW-DF2": 2.12, "RPBE": 2.49, "ωB97M-V on a cluster": 2.59}, {"member": "none", "r²SCAN+rVV10": 1.92, "HSE06-D3(BJ)": 2.12, "rev-vdW-DF2": 1.85, "RPBE": 2.06, "ωB97M-V on a cluster": 2.16}], "agreement": {"margin": 0.03, "all methods but RPBE and ωB97M-V on a cluster": {"on_each_member's_sign": {"agree": 2, "disagree": 0}, "on_each_pair's_order": {"agree": 1, "disagree": 0}}, "all methods": {"on_each_member's_sign": {"agree": 2, "disagree": 0}, "on_each_pair's_order": {"agree": 1, "disagree": 0}}, "HSE06-D3(BJ) against r²SCAN+rVV10": {"on_each_member's_sign": {"agree": 2, "disagree": 0}, "on_each_pair's_order": {"agree": 1, "disagree": 0}, "mean_difference": 0.235, "mean_absolute_difference_as_percent_of_the_mean_size": 11.2, "mean_absolute_difference_in_changes_between_members_as_percent_of_their_mean_size": 18.9}, "rev-vdW-DF2 against r²SCAN+rVV10": {"on_each_member's_sign": {"agree": 2, "disagree": 0}, "on_each_pair's_order": {"agree": 1, "disagree": 0}, "mean_difference": -0.12, "mean_absolute_difference_as_percent_of_the_mean_size": 5.7, "mean_absolute_difference_in_changes_between_members_as_percent_of_their_mean_size": 27.0}, "RPBE against r²SCAN+rVV10": {"on_each_member's_sign": {"agree": 2, "disagree": 0}, "on_each_pair's_order": {"agree": 1, "disagree": 0}, "mean_difference": 0.17, "mean_absolute_difference_as_percent_of_the_mean_size": 8.1, "mean_absolute_difference_in_changes_between_members_as_percent_of_their_mean_size": 16.2}, "ωB97M-V on a cluster against r²SCAN+rVV10": {"on_each_member's_sign": {"agree": 2, "disagree": 0}, "on_each_pair's_order": {"agree": 1, "disagree": 0}, "mean_difference": 0.27, "mean_absolute_difference_as_percent_of_the_mean_size": 12.8, "mean_absolute_difference_in_changes_between_members_as_percent_of_their_mean_size": 16.2}}}, {"quantity": "the saddle's energy from the gas, in eV", "methods_and_checks": ["Plane-wave PAW DFT on slabs in VASP 6.6.1, with no zero-point terms. A learned potential proposed the structures, r²SCAN+rVV10 converged them, and any other method is a single point on those. Where 17 saddles from the same search were set against experiments, mostly for small molecules on silicon and metals, r²SCAN+rVV10's energy from the gas was off by 0.38 eV on average (70% of their mean size), and too low in 16. Against seven measured activation energies of eliminations from silanes, halodisilanes and germanes in the gas, r²SCAN+rVV10 with zero-point terms was off by 0.18 eV on average (8%), and missed our mark on the changes between like reactions (0.28 eV off, or about 100% of their mean size). On those molecules ωB97M-V (7%) and CCSD(T) (5%) met our marks. The highest step of one atom's removal didn't predict the measured activation energies of eight whole etches of Si and SiO₂, and missed our mark. Three of those, all by halogens or their atoms, had a stage for which no path to a stable product was found, and the other five were off by 0.8 eV on average (about 80%). These checks, and any counts of repeated searches, are from calculations in our DFT code, another code. The quickest 26 of 28 steps that were searched afresh in both codes had the same sort of outcome, though in one a search found only a part of the path. Their r²SCAN+rVV10 barriers and other energies differed by a mean 0.018 eV (under 2%), and by at most 0.05 eV but for two reaction energies (0.13 and 0.28 eV), whose searches probably found different products. The other 2 weren't compared. RPBE has no dispersion term, so can put a state that dispersion binds, as it does a large adsorbed molecule, far too high. The methods' agreement is therefore also counted without it. A value “on a cluster” is a hybrid's on the slab, corrected to the named method on a cluster that is cut from it, and so isn't independent of that hybrid's."], "members": [{"member": "H₂O", "r²SCAN+rVV10": 1.57, "HSE06-D3(BJ)": 1.92, "rev-vdW-DF2": 1.47, "RPBE": 2.3, "ωB97M-V on a cluster": 1.97}, {"member": "none", "r²SCAN+rVV10": 1.76, "HSE06-D3(BJ)": 1.97, "rev-vdW-DF2": 1.7, "RPBE": 2.06, "ωB97M-V on a cluster": 2.02}], "agreement": {"margin": 0.03, "all methods but RPBE and ωB97M-V on a cluster": {"on_each_member's_sign": {"agree": 2, "disagree": 0}, "on_each_pair's_order": {"agree": 1, "disagree": 0}}, "all methods": {"on_each_member's_sign": {"agree": 2, "disagree": 0}, "on_each_pair's_order": {"agree": 0, "disagree": 1}}, "HSE06-D3(BJ) against r²SCAN+rVV10": {"on_each_member's_sign": {"agree": 2, "disagree": 0}, "on_each_pair's_order": {"agree": 1, "disagree": 0}, "mean_difference": 0.28, "mean_absolute_difference_as_percent_of_the_mean_size": 16.8, "mean_absolute_difference_in_changes_between_members_as_percent_of_their_mean_size": 73.7}, "rev-vdW-DF2 against r²SCAN+rVV10": {"on_each_member's_sign": {"agree": 2, "disagree": 0}, "on_each_pair's_order": {"agree": 1, "disagree": 0}, "mean_difference": -0.08, "mean_absolute_difference_as_percent_of_the_mean_size": 4.8, "mean_absolute_difference_in_changes_between_members_as_percent_of_their_mean_size": 21.1}, "RPBE against r²SCAN+rVV10": {"on_each_member's_sign": {"agree": 2, "disagree": 0}, "on_each_pair's_order": {"agree": 0, "disagree": 1}, "mean_difference": 0.515, "mean_absolute_difference_as_percent_of_the_mean_size": 30.9, "mean_absolute_difference_in_changes_between_members_as_percent_of_their_mean_size": 226.3}, "ωB97M-V on a cluster against r²SCAN+rVV10": {"on_each_member's_sign": {"agree": 2, "disagree": 0}, "on_each_pair's_order": {"agree": 1, "disagree": 0}, "mean_difference": 0.33, "mean_absolute_difference_as_percent_of_the_mean_size": 19.8, "mean_absolute_difference_in_changes_between_members_as_percent_of_their_mean_size": 73.7}}}, {"quantity": "the adsorption energy, in eV", "methods_and_checks": ["Plane-wave PAW DFT on slabs in VASP 6.6.1, with no zero-point terms. A learned potential proposed the structures, r²SCAN+rVV10 converged them, and any other method is a single point on those. Where 17 saddles from the same search were set against experiments, mostly for small molecules on silicon and metals, r²SCAN+rVV10's energy from the gas was off by 0.38 eV on average (70% of their mean size), and too low in 16. Against seven measured activation energies of eliminations from silanes, halodisilanes and germanes in the gas, r²SCAN+rVV10 with zero-point terms was off by 0.18 eV on average (8%), and missed our mark on the changes between like reactions (0.28 eV off, or about 100% of their mean size). On those molecules ωB97M-V (7%) and CCSD(T) (5%) met our marks. The highest step of one atom's removal didn't predict the measured activation energies of eight whole etches of Si and SiO₂, and missed our mark. Three of those, all by halogens or their atoms, had a stage for which no path to a stable product was found, and the other five were off by 0.8 eV on average (about 80%). These checks, and any counts of repeated searches, are from calculations in our DFT code, another code. The quickest 26 of 28 steps that were searched afresh in both codes had the same sort of outcome, though in one a search found only a part of the path. Their r²SCAN+rVV10 barriers and other energies differed by a mean 0.018 eV (under 2%), and by at most 0.05 eV but for two reaction energies (0.13 and 0.28 eV), whose searches probably found different products. The other 2 weren't compared. RPBE has no dispersion term, so can put a state that dispersion binds, as it does a large adsorbed molecule, far too high. The methods' agreement is therefore also counted without it. A value “on a cluster” is a hybrid's on the slab, corrected to the named method on a cluster that is cut from it, and so isn't independent of that hybrid's."], "members": [{"member": "H₂O", "r²SCAN+rVV10": -0.72, "HSE06-D3(BJ)": -0.64, "rev-vdW-DF2": -0.65, "RPBE": -0.19, "ωB97M-V on a cluster": -0.62}, {"member": "none", "r²SCAN+rVV10": -0.16, "HSE06-D3(BJ)": -0.15, "rev-vdW-DF2": -0.15, "RPBE": 0.0, "ωB97M-V on a cluster": -0.13}], "agreement": {"margin": 0.03, "all methods but RPBE and ωB97M-V on a cluster": {"on_each_member's_sign": {"agree": 2, "disagree": 0}, "on_each_pair's_order": {"agree": 1, "disagree": 0}}, "all methods": {"on_each_member's_sign": {"agree": 1, "disagree": 0, "too_close_to_tell": 1}, "on_each_pair's_order": {"agree": 1, "disagree": 0}}, "HSE06-D3(BJ) against r²SCAN+rVV10": {"on_each_member's_sign": {"agree": 2, "disagree": 0}, "on_each_pair's_order": {"agree": 1, "disagree": 0}, "mean_difference": 0.045, "mean_absolute_difference_as_percent_of_the_mean_size": 10.2, "mean_absolute_difference_in_changes_between_members_as_percent_of_their_mean_size": 12.5}, "rev-vdW-DF2 against r²SCAN+rVV10": {"on_each_member's_sign": {"agree": 2, "disagree": 0}, "on_each_pair's_order": {"agree": 1, "disagree": 0}, "mean_difference": 0.04, "mean_absolute_difference_as_percent_of_the_mean_size": 9.1, "mean_absolute_difference_in_changes_between_members_as_percent_of_their_mean_size": 10.7}, "RPBE against r²SCAN+rVV10": {"on_each_member's_sign": {"agree": 1, "disagree": 0, "too_close_to_tell": 1}, "on_each_pair's_order": {"agree": 1, "disagree": 0}, "mean_difference": 0.345, "mean_absolute_difference_as_percent_of_the_mean_size": 78.4, "mean_absolute_difference_in_changes_between_members_as_percent_of_their_mean_size": 66.1}, "ωB97M-V on a cluster against r²SCAN+rVV10": {"on_each_member's_sign": {"agree": 2, "disagree": 0}, "on_each_pair's_order": {"agree": 1, "disagree": 0}, "mean_difference": 0.065, "mean_absolute_difference_as_percent_of_the_mean_size": 14.8, "mean_absolute_difference_in_changes_between_members_as_percent_of_their_mean_size": 12.5}}}, {"quantity": "the reaction energy, in eV", "methods_and_checks": ["Plane-wave PAW DFT on slabs in VASP 6.6.1, with no zero-point terms. A learned potential proposed the structures, r²SCAN+rVV10 converged them, and any other method is a single point on those. Where 17 saddles from the same search were set against experiments, mostly for small molecules on silicon and metals, r²SCAN+rVV10's energy from the gas was off by 0.38 eV on average (70% of their mean size), and too low in 16. Against seven measured activation energies of eliminations from silanes, halodisilanes and germanes in the gas, r²SCAN+rVV10 with zero-point terms was off by 0.18 eV on average (8%), and missed our mark on the changes between like reactions (0.28 eV off, or about 100% of their mean size). On those molecules ωB97M-V (7%) and CCSD(T) (5%) met our marks. The highest step of one atom's removal didn't predict the measured activation energies of eight whole etches of Si and SiO₂, and missed our mark. Three of those, all by halogens or their atoms, had a stage for which no path to a stable product was found, and the other five were off by 0.8 eV on average (about 80%). These checks, and any counts of repeated searches, are from calculations in our DFT code, another code. The quickest 26 of 28 steps that were searched afresh in both codes had the same sort of outcome, though in one a search found only a part of the path. Their r²SCAN+rVV10 barriers and other energies differed by a mean 0.018 eV (under 2%), and by at most 0.05 eV but for two reaction energies (0.13 and 0.28 eV), whose searches probably found different products. The other 2 weren't compared. RPBE has no dispersion term, so can put a state that dispersion binds, as it does a large adsorbed molecule, far too high. The methods' agreement is therefore also counted without it. A value “on a cluster” is a hybrid's on the slab, corrected to the named method on a cluster that is cut from it, and so isn't independent of that hybrid's. A relay comes back unchanged, so it can't change this energy. Any differences here only show which forms of the surface and the product each case's search found."], "members": [{"member": "H₂O", "note": "It's to the lowest product found. The path's own is +0.55 eV in r²SCAN+rVV10. ", "r²SCAN+rVV10": 0.41, "HSE06-D3(BJ)": 0.6, "rev-vdW-DF2": 0.46, "RPBE": 0.82}, {"member": "none", "note": "It's to the lowest product found. The path's own is +0.58 eV in r²SCAN+rVV10. ", "r²SCAN+rVV10": 0.43, "HSE06-D3(BJ)": 0.62, "rev-vdW-DF2": 0.49, "RPBE": 0.85}], "agreement": {"margin": 0.03, "all methods but RPBE": {"on_each_member's_sign": {"agree": 2, "disagree": 0}, "on_each_pair's_order": {"agree": 0, "disagree": 0, "too_close_to_tell": 1}}, "all methods": {"on_each_member's_sign": {"agree": 2, "disagree": 0}, "on_each_pair's_order": {"agree": 0, "disagree": 0, "too_close_to_tell": 1}}, "HSE06-D3(BJ) against r²SCAN+rVV10": {"on_each_member's_sign": {"agree": 2, "disagree": 0}, "on_each_pair's_order": {"agree": 0, "disagree": 0, "too_close_to_tell": 1}, "mean_difference": 0.19, "mean_absolute_difference_as_percent_of_the_mean_size": 45.2, "mean_absolute_difference_in_changes_between_members_as_percent_of_their_mean_size": null}, "rev-vdW-DF2 against r²SCAN+rVV10": {"on_each_member's_sign": {"agree": 2, "disagree": 0}, "on_each_pair's_order": {"agree": 0, "disagree": 0, "too_close_to_tell": 1}, "mean_difference": 0.055, "mean_absolute_difference_as_percent_of_the_mean_size": 13.1, "mean_absolute_difference_in_changes_between_members_as_percent_of_their_mean_size": null}, "RPBE against r²SCAN+rVV10": {"on_each_member's_sign": {"agree": 2, "disagree": 0}, "on_each_pair's_order": {"agree": 0, "disagree": 0, "too_close_to_tell": 1}, "mean_difference": 0.415, "mean_absolute_difference_as_percent_of_the_mean_size": 98.8, "mean_absolute_difference_in_changes_between_members_as_percent_of_their_mean_size": null}}}]}